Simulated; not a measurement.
{"formula": "BeH2", "space_group": "Ibam", "property": "an error bar on a formation energy", "method": {"name": "BEEF-vdW's ensemble, starting from the crystal as relaxed in r²SCAN", "program": "VASP 6.6.1", "settings": {"compare": "elements"}, "run_in": "BEEF-vdW", "as_run": ["Energies in BEEF-vdW, by VASP. Each spread is one standard deviation over its ensemble of functionals, with the structures and densities held.", "The crystal was relaxed again in BEEF-vdW, and its volume grew by 9.4%."], "by_quantity": ["formation energy: BEEF-vdW, with its ensemble's spread"], "in_general": "The crystal, its elements and competing phases are relaxed in BEEF-vdW, a trained functional with an ensemble of variants (Wellendorff et al., 2012). Of our 124 nonmagnetic compounds, 65% had a measured enthalpy within one spread. BEEF-vdW's formation enthalpies were 0.18 eV per atom too shallow for insulators, 0.12 for carbides, nitrides and borides, and about right for intermetallics. The spread misses errors that all variants share, as in NiO. VASP gives the energies, their parts, forces and stresses, and ASE makes the ensemble's members from the parts. Our own scripts step the structures to their minima, take differences between phases, and work out the members' spread and shares."}, "notes": ["Energies in BEEF-vdW, by VASP. Each spread is one standard deviation over its ensemble of functionals, with the structures and densities held.", "It wasn't set against any competing phase."], "caution": "Some of these results are doubtful; see the notes after them.", "structure": {"cell": {"a": 4.102, "b": 8.953, "c": 7.635}, "sites": [["Be", "4a", 0, 0, 0.25], ["Be", "8j", 0.1225, 0.1681, 0], ["H", "8j", 0.2228, 0.8109, 0], ["H", "16k", 0.2252, 0.0883, 0.1518]], "relaxed_in": "r²SCAN", "starting_structure": "a measured one from the Crystallography Open Database"}, "values": {"formation_energy_in_BEEF-vdW_in_eV_per_atom": "-0.047 (relaxed again to a volume 9% larger than its ground state's)", "spread_of_the_formation_energy_over_BEEF-vdW's_ensemble_in_eV_per_atom": "0.171 (relaxed again to a volume 9% larger than its ground state's)"}, "notes_on_the_results": {"notes": ["The crystal was relaxed again in BEEF-vdW, and its volume grew by 9.4%.", "Formation energy: −0.047 eV per atom, with a spread of 0.171, from hcp Be (space group P6_3/mmc) and H₂ molecules.", "In BEEF-vdW the crystal relaxed again to a volume 9% larger than its ground state's. So a difference from a value for the ground state's structure may be partly the structure's."], "on_the_method": {"uncertainty_of_the_calculation": {"formation energy": "0.17 eV per atom"}}}, "run_times": {"this_calculation": ["VASP, BEEF-vdW single point, 2 runs (18 atoms): 14 s (45 k-points, light settings) and 27 s (144 k-points) on 32 vCPUs.", "The learned potential PET-OMat, finite-difference Hessian to precondition DFT's relaxation (18 atoms): 8 s on 4 vCPUs (Intel Xeon).", "VASP, BEEF-vdW relaxation (18 atoms, 45 k-points, 6 steps): 66 s on 32 vCPUs (AMD EPYC).", "VASP, BEEF-vdW single point with its error ensemble (18 atoms, 144 k-points): 28 s on 32 vCPUs (Intel Xeon).", "VASP, BEEF-vdW single point with its error ensemble, 2 runs (2 atoms): 12 s (7,935 k-points) and 2.4 min (1 k-point) on 16 vCPUs (AMD EPYC).", "Together these used 1.9 vCPU-hours."]}}